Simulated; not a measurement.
{"material": "CoGa₃ on AlP(001)", "family": "metallic compounds on III–V and II–VI semiconductors", "design": {"semiconductor": "AlP", "face": "(001)", "contact": "CoGa3"}, "name": "CoGa₃ on AlP(001)", "semiconductor": "AlP", "semiconductor_face": "(001)", "contact": "CoGa3", "contact_structure": "relaxed from COD 1536084", "contact_space_group": "P4_2/mnm", "spin": "none, so any magnetic order is left out", "terminating_element": null, "segregated_element": null, "method": "Periodic cells of alternating semiconductor and contact, each with two interfaces and its own orientation of the contact, which takes the strain. The learned potential PET-MAD chose each cell's endings and arrangement. Our DFT code then relaxed all but the semiconductor's middle in r²SCAN (PAW, 480 eV). A barrier joins r²SCAN's Fermi level to the bulk's HSE06 band edges through the electrostatic potential in that middle, with spin–orbit coupling in the valence edge. It and the interface energy are means of the cell's two interfaces. The interface energy is against the bulk semiconductor and the strained contact, whose strain energy is the learned potential's, at the chemical potentials given, which are in the middle of any range that is left free, and against the pure element for any added atoms. That with no reservoir has each cell at the potentials that favour it least, of those that the two crystals allow. A relaxation has settled once its forces are under 0.12 eV/Å and the next step promises under 0.03 eV, or once they are under 0.35 eV/Å and two steps have gained under 0.03 eV.", "check_against_measurements": {"summary": "This method failed its comparison with measurements on such contacts. Against 47 published barriers of cleanly laid contacts on III–V crystals, nearly all pure metals and two on an antimony-covered face, it was 0.30 eV off (root mean square), and 0.19 eV too low on average. The difference between two contacts on one crystal was 0.22 eV off, which is worse than the 0.17 eV of predicting none, though the difference between two semiconductors under one metal did beat that. These compounds, the ordered alloys and interface energies are unchecked. So these values are this method's, and aren't known to be a real contact's.", "properties": {}}, "notes": ["every interface is clean and at 0 K; the search lets the outer 3 to 4 Å of each crystal mix, which for a reactive metal can take up most or all of the contact, as that may be only 11 Å thick", "the search is short and can miss the lowest arrangement, and the barriers have no image lowering or band bending", "the k-mesh is shifted to leave out the zone's centre, so states at a band's very edge aren't sampled; a negative barrier means that the Fermi level lies in the band, and its size is rough", "VASP supplied the band edges' small steps from the k-mesh to the true extrema, and the spin–orbit shift"], "caution": "Some of these results are doubtful; see the notes after them.", "electron_barrier_eV": 0.69, "hole_barrier_eV": 1.57, "hse06_band_gap_eV": 2.26, "interface_energy_J_per_m2": 1.1, "interface_energy_with_no_reservoir_J_per_m2": 1.56, "values_are": "means over the cells", "cells_without_a_result": 0, "barrier_standard_error_eV": 0.1, "barrier_standard_error_is": "from the 0.14 eV by which such a contact's cells usually scatter", "chemical_potentials_against_the_elements_eV": {"Al": -0.75, "P": -0.75, "Co": -0.39, "Ga": -0.13}, "cells": [{"contact_face": "(001)", "contact_strains_percent": [-1.0, -1.0], "area_angstrom2": 74.9, "formula": "Al40Co24Ga64P44", "electron_barrier_eV": 0.68, "hole_barrier_eV": 1.58, "interface_energy_J_per_m2": 1.09, "rough_electron_barriers_at_the_semiconductors_upper_and_lower_faces_from_the_field_in_its_middle_eV": [0.75, 0.61], "k_mesh": [4, 4, 1], "largest_force_eV_per_angstrom": 0.066, "relaxation_settled": true, "thickest_mixed_layer_angstrom": 0.0, "contact_atoms": 88, "contact_atoms_over_3.6_angstrom_from_the_semiconductors": 62, "structure_from_the_learned_potential": {"lattice_angstrom": [[3.869, 7.738, 0.0], [-7.738, 3.869, 0.0], [-1.896, 1.995, 40.659]], "species": ["Ga", "Ga", "Ga", "Co", "Co", "Co", "Co", "Ga", "Ga", "Ga", "Ga", "Ga", "Ga", "Ga", "Ga", "Ga", "Co", "Ga", "Co", "Co", "Co", "Ga", "Ga", "Ga", "P", "P", "P", "P", "P", "Al", "Al", "Al", "Al", "Al", "P", "P", "P", "P", "P", "Al", "Al", "Al", "Al", "Al", "P", "P", "P", "P", "P", "Al", "Al", "Al", "Al", "Al", "P", "P", "P", "P", "P", "Al", "Al", "Al", "Al", "Al", "P", "P", "P", "P", "P", "Al", "Al", "Al", "Al", "Al", "P", "P", "P", "P", "P", "Al", "Al", "Al", "Al", "Al", "P", "P", "P", "P", "P", "Al", "Al", "Al", "Al", "Al", "P", "P", "P", "P", "P", "Al", "Al", "Al", "Al", "Al", "P", "P", "P", "P", "Ga", "Ga", "Ga", "Co", "Co", "Ga", "Co", "Co", "Ga", "Ga", "Ga", "Ga", "Ga", "Ga", "Ga", "Ga", "Ga", "Ga", "Co", "Ga", "Co", "Ga", "Co", "Co", "Ga", "Ga", "Ga", "Ga", "Ga", "Ga", "Ga", "Ga", "Ga", "Ga", "Co", "Co", "Ga", "Ga", "Co", "Co", "Ga", "Ga", "Ga", "Ga", "Ga", "Ga", "Ga", "Ga", "Ga", "Ga", "Ga", "Ga", "Co", "Co", "Co", "Co", "Ga", "Ga", "Ga", "Ga", "Ga", "Ga", "Ga", "Ga"], "cartesian_positions_angstrom": [[-3.846, 11.498, -14.961], [1.911, 3.807, -14.945], [-2.012, 5.792, -14.902], [2.135, 6.103, -14.936], [-6.041, 5.372, -14.934], [-3.678, 4.187, -14.908], [-0.292, 7.312, -14.9], [-0.166, 9.62, -14.753], [1.609, 7.97, -13.506], [-2.045, 3.377, -13.438], [0.224, 5.468, -13.408], [-4.173, 6.057, -13.376], [-4.03, 9.36, -13.289], [0.192, 2.116, -13.282], [-5.442, 3.636, -13.249], [-1.672, 7.92, -13.004], [-3.664, 7.664, -11.701], [1.853, 3.838, -11.803], [-1.543, 1.571, -11.703], [-0.401, 3.913, -11.667], [-2.224, 9.849, -11.608], [-7.613, 3.858, -11.28], [0.682, 7.706, -11.116], [-2.758, 4.043, -11.086], [-3.992, 2.085, -10.446], [-3.783, 5.968, -10.283], [-0.028, 5.661, -10.274], [-3.875, 9.29, -10.216], [-0.05, 2.241, -10.173], [-5.745, 5.774, -8.946], [-1.957, 9.656, -8.892], [1.919, 5.733, -8.894], [-2.02, 1.959, -8.878], [-1.915, 5.89, -8.839], [1.928, 7.718, -7.578], [-5.825, 3.867, -7.566], [-1.968, 3.904, -7.521], [-5.79, 7.688, -7.524], [-1.883, 7.78, -7.481], [0.035, 7.737, -6.134], [-3.893, 3.875, -6.152], [-3.855, 7.739, -6.148], [-0.009, 0.004, -6.165], [-0.008, 3.862, -6.159], [0.0, 9.673, -4.788], [-3.869, 5.804, -4.788], [-3.869, 9.673, -4.788], [0.0, 1.935, -4.788], [0.0, 5.804, -4.788], [1.935, 5.804, -3.42], [-1.935, 1.935, -3.42], [-1.935, 5.804, -3.42], [-1.935, 9.673, -3.42], [-5.804, 5.804, -3.42], [1.935, 7.738, -2.052], [-1.935, 3.869, -2.052], [-1.935, 7.738, -2.052], [-5.804, 3.869, -2.052], [1.935, 3.869, -2.052], [-3.869, 7.738, -0.684], [0.0, 0.0, -0.684], [0.0, 3.869, -0.684], [0.0, 7.738, -0.684], [-3.869, 3.869, -0.684], [-3.869, 9.673, 0.684], [0.0, 1.935, 0.684], [0.0, 5.804, 0.684], [-3.869, 1.935, 0.684], [-3.869, 5.804, 0.684], [-1.935, 5.804, 2.052], [-1.935, 9.673, 2.052], [-5.804, 5.804, 2.052], [1.935, 5.804, 2.052], [-1.935, 1.935, 2.052], [-1.935, 7.738, 3.42], [-5.804, 3.869, 3.42], [1.935, 3.869, 3.42], [1.935, 7.738, 3.42], [-1.935, 3.869, 3.42], [0.0, 3.869, 4.788], [0.0, 7.738, 4.788], [-3.869, 3.869, 4.788], [-3.869, 7.738, 4.788], [0.0, 0.0, 4.788], [-0.001, 5.804, 6.155], [-3.864, 1.936, 6.161], [-3.886, 5.803, 6.165], [-3.853, 9.673, 6.165], [-0.004, 1.933, 6.16], [1.941, 5.81, 7.514], [-1.943, 5.797, 7.515], [-1.933, 1.933, 7.527], [-1.916, 9.654, 7.544], [-5.822, 5.821, 7.545], [-5.805, 3.868, 8.903], [1.884, 7.739, 8.907], [-1.887, 3.866, 8.907], [1.936, 3.907, 8.909], [-1.94, 7.7, 8.91], [3.83, 7.665, 10.223], [-3.833, 3.939, 10.222], [-3.871, 7.737, 10.29], [-0.032, 7.623, 10.316], [0.03, 3.984, 10.318], [-0.369, 9.696, 11.483], [0.359, 1.911, 11.483], [-3.792, 5.819, 11.665], [-3.952, 9.653, 11.667], [1.323, 5.875, 12.176], [-1.33, 5.729, 12.176], [-1.936, 1.931, 12.548], [0.179, 7.988, 12.794], [-0.182, 3.619, 12.802], [-5.814, 3.87, 12.863], [-5.694, 6.085, 12.881], [-2.051, 9.392, 12.885], [1.697, 4.157, 14.241], [-1.698, 7.452, 14.242], [-0.325, 9.784, 14.465], [0.318, 1.829, 14.474], [1.691, 7.403, 14.488], [-1.701, 4.205, 14.488], [-3.614, 9.946, 14.533], [-4.133, 5.528, 14.533], [-0.005, 5.804, 15.929], [-3.874, 7.737, 16.037], [-3.509, 3.637, 16.041], [-5.81, 3.869, 16.035], [-0.366, 0.234, 16.044], [-1.944, 1.931, 16.048], [2.307, 5.572, 16.046], [-2.311, 6.038, 16.046], [1.69, 7.358, 17.576], [-4.094, 5.427, 17.601], [-3.655, 10.054, 17.611], [-1.7, 4.253, 17.579], [-1.549, 7.518, 17.709], [0.378, 1.705, 17.738], [-4.25, 2.168, 17.739], [1.549, 4.092, 17.714], [-3.865, 7.733, 19.261], [-1.936, 1.934, 19.257], [0.239, 8.104, 19.271], [-5.563, 6.169, 19.28], [-0.005, 5.807, 19.266], [-5.803, 3.871, 19.293], [-2.174, 9.309, 19.282], [-0.244, 3.508, 19.274], [-4.234, 2.157, 20.823], [1.568, 4.098, 20.804], [-1.568, 7.513, 20.816], [0.364, 1.714, 20.817], [-3.648, 10.041, 20.963], [-1.721, 4.236, 20.964], [1.711, 7.375, 20.957], [-4.096, 5.437, 20.972], [-0.007, 5.797, 22.486], [-5.808, 3.866, 22.515], [-3.874, 7.738, 22.525], [-1.938, 1.936, 22.529], [-2.302, 6.048, 22.509], [-0.363, 0.242, 22.499], [-3.511, 3.631, 22.523], [2.299, 5.566, 22.492], [1.691, 7.358, 24.02], [-4.103, 5.421, 24.07], [-3.653, 10.064, 24.072], [-1.712, 4.25, 24.063], [-1.574, 7.52, 24.192], [0.403, 1.695, 24.188], [-4.274, 2.178, 24.21], [1.566, 4.091, 24.171]]}, "structure_relaxed_in_r2scan": {"lattice_angstrom": [[3.869, 7.738, 0.0], [-7.738, 3.869, 0.0], [-1.901, 1.982, 40.651]], "species": ["Ga", "Ga", "Ga", "Co", "Co", "Co", "Co", "Ga", "Ga", "Ga", "Ga", "Ga", "Ga", "Ga", "Ga", "Ga", "Co", "Ga", "Co", "Co", "Co", "Ga", "Ga", "Ga", "P", "P", "P", "P", "P", "Al", "Al", "Al", "Al", "Al", "P", "P", "P", "P", "P", "Al", "Al", "Al", "Al", "Al", "P", "P", "P", "P", "P", "Al", "Al", "Al", "Al", "Al", "P", "P", "P", "P", "P", "Al", "Al", "Al", "Al", "Al", "P", "P", "P", "P", "P", "Al", "Al", "Al", "Al", "Al", "P", "P", "P", "P", "P", "Al", "Al", "Al", "Al", "Al", "P", "P", "P", "P", "P", "Al", "Al", "Al", "Al", "Al", "P", "P", "P", "P", "P", "Al", "Al", "Al", "Al", "Al", "P", "P", "P", "P", "Ga", "Ga", "Ga", "Co", "Co", "Ga", "Co", "Co", "Ga", "Ga", "Ga", "Ga", "Ga", "Ga", "Ga", "Ga", "Ga", "Ga", "Co", "Ga", "Co", "Ga", "Co", "Co", "Ga", "Ga", "Ga", "Ga", "Ga", "Ga", "Ga", "Ga", "Ga", "Ga", "Co", "Co", "Ga", "Ga", "Co", "Co", "Ga", "Ga", "Ga", "Ga", "Ga", "Ga", "Ga", "Ga", "Ga", "Ga", "Ga", "Ga", "Co", "Co", "Co", "Co", "Ga", "Ga", "Ga", "Ga", "Ga", "Ga", "Ga", "Ga"], "cartesian_positions_angstrom": [[-3.839, 11.506, -14.966], [1.936, 3.817, -14.953], [-2.01, 5.799, -14.879], [2.158, 6.106, -14.943], [-6.049, 5.392, -14.943], [-3.68, 4.185, -14.857], [-0.305, 7.329, -14.909], [-0.237, 9.624, -14.614], [1.622, 7.95, -13.504], [-1.999, 3.379, -13.464], [0.277, 5.492, -13.405], [-4.189, 6.083, -13.376], [-3.997, 9.342, -13.298], [0.224, 2.12, -13.254], [-5.478, 3.708, -13.21], [-1.658, 7.838, -12.948], [-3.653, 7.653, -11.685], [1.869, 3.873, -11.783], [-1.552, 1.562, -11.714], [-0.378, 3.939, -11.684], [-2.178, 9.854, -11.618], [-7.631, 3.839, -11.31], [0.584, 7.713, -11.187], [-2.729, 4.069, -11.13], [-3.959, 2.109, -10.429], [-3.776, 5.956, -10.284], [-0.037, 5.666, -10.251], [-3.88, 9.33, -10.248], [-0.073, 2.248, -10.187], [-5.759, 5.754, -8.965], [-1.958, 9.647, -8.912], [1.923, 5.748, -8.896], [-2.021, 1.962, -8.877], [-1.917, 5.886, -8.824], [1.926, 7.725, -7.571], [-5.826, 3.855, -7.566], [-1.972, 3.896, -7.508], [-5.798, 7.682, -7.539], [-1.895, 7.785, -7.472], [0.031, 7.737, -6.138], [-3.898, 3.874, -6.157], [-3.871, 7.739, -6.158], [-0.01, 0.003, -6.173], [-0.006, 3.86, -6.169], [0.0, 9.673, -4.788], [-3.869, 5.804, -4.788], [-3.869, 9.673, -4.788], [0.0, 1.935, -4.788], [0.0, 5.804, -4.788], [1.935, 5.804, -3.42], [-1.935, 1.935, -3.42], [-1.935, 5.804, -3.42], [-1.935, 9.673, -3.42], [-5.804, 5.804, -3.42], [1.935, 7.738, -2.052], [-1.935, 3.869, -2.052], [-1.935, 7.738, -2.052], [-5.804, 3.869, -2.052], [1.935, 3.869, -2.052], [-3.869, 7.738, -0.684], [0.0, 0.0, -0.684], [0.0, 3.869, -0.684], [0.0, 7.738, -0.684], [-3.869, 3.869, -0.684], [-3.869, 9.673, 0.684], [0.0, 1.935, 0.684], [0.0, 5.804, 0.684], [-3.869, 1.935, 0.684], [-3.869, 5.804, 0.684], [-1.935, 5.804, 2.052], [-1.935, 9.673, 2.052], [-5.804, 5.804, 2.052], [1.935, 5.804, 2.052], [-1.935, 1.935, 2.052], [-1.935, 7.738, 3.42], [-5.804, 3.869, 3.42], [1.935, 3.869, 3.42], [1.935, 7.738, 3.42], [-1.935, 3.869, 3.42], [0.0, 3.869, 4.788], [0.0, 7.738, 4.788], [-3.869, 3.869, 4.788], [-3.869, 7.738, 4.788], [0.0, 0.0, 4.788], [0.0, 5.804, 6.155], [-3.864, 1.936, 6.156], [-3.883, 5.804, 6.164], [-3.855, 9.674, 6.164], [-0.005, 1.933, 6.157], [1.941, 5.81, 7.522], [-1.94, 5.799, 7.522], [-1.935, 1.936, 7.529], [-1.914, 9.66, 7.544], [-5.823, 5.819, 7.544], [-5.803, 3.871, 8.895], [1.884, 7.742, 8.903], [-1.883, 3.868, 8.904], [1.933, 3.9, 8.909], [-1.932, 7.71, 8.909], [3.829, 7.67, 10.219], [-3.828, 3.942, 10.22], [-3.869, 7.74, 10.282], [-0.027, 7.669, 10.333], [0.028, 3.941, 10.334], [-0.346, 9.728, 11.518], [0.34, 1.882, 11.522], [-3.762, 5.82, 11.65], [-3.978, 9.662, 11.651], [1.326, 5.837, 12.213], [-1.329, 5.774, 12.213], [-1.935, 1.935, 12.589], [0.16, 7.94, 12.763], [-0.16, 3.675, 12.765], [-5.805, 3.871, 12.925], [-5.666, 6.09, 12.868], [-2.075, 9.389, 12.867], [1.722, 4.146, 14.241], [-1.718, 7.466, 14.243], [-0.31, 9.752, 14.451], [0.308, 1.863, 14.452], [1.698, 7.405, 14.456], [-1.701, 4.204, 14.456], [-3.63, 9.958, 14.508], [-4.111, 5.524, 14.509], [0.0, 5.809, 15.913], [-3.869, 7.74, 16.042], [-3.503, 3.634, 16.0], [-5.805, 3.872, 15.969], [-0.367, 0.238, 15.992], [-1.938, 1.933, 16.02], [2.303, 5.564, 16.044], [-2.303, 6.044, 16.04], [1.707, 7.364, 17.571], [-4.076, 5.403, 17.611], [-3.664, 10.081, 17.614], [-1.703, 4.247, 17.566], [-1.54, 7.54, 17.678], [0.37, 1.676, 17.73], [-4.244, 2.191, 17.727], [1.532, 4.063, 17.672], [-3.864, 7.736, 19.248], [-1.94, 1.941, 19.25], [0.244, 8.101, 19.255], [-5.557, 6.165, 19.268], [-0.008, 5.807, 19.239], [-5.802, 3.869, 19.305], [-2.177, 9.313, 19.264], [-0.247, 3.512, 19.257], [-4.235, 2.143, 20.837], [1.568, 4.104, 20.794], [-1.563, 7.517, 20.815], [0.367, 1.739, 20.827], [-3.646, 10.03, 20.954], [-1.722, 4.237, 20.948], [1.718, 7.371, 20.936], [-4.09, 5.44, 20.961], [-0.005, 5.802, 22.494], [-5.805, 3.876, 22.504], [-3.869, 7.734, 22.548], [-1.936, 1.94, 22.536], [-2.3, 6.049, 22.503], [-0.36, 0.244, 22.474], [-3.512, 3.63, 22.524], [2.297, 5.552, 22.488], [1.708, 7.36, 24.017], [-4.113, 5.402, 24.109], [-3.662, 10.087, 24.087], [-1.741, 4.269, 24.098], [-1.576, 7.518, 24.194], [0.419, 1.66, 24.208], [-4.294, 2.193, 24.214], [1.561, 4.048, 24.147]]}}, {"contact_face": "(100)", "contact_strains_percent": [-1.0, -4.4], "area_angstrom2": 74.9, "formula": "Al40Co25Ga69P45", "electron_barrier_eV": 0.69, "hole_barrier_eV": 1.57, "interface_energy_J_per_m2": 1.11, "rough_electron_barriers_at_the_semiconductors_upper_and_lower_faces_from_the_field_in_its_middle_eV": [0.78, 0.6], "k_mesh": [4, 4, 1], "largest_force_eV_per_angstrom": 0.083, "relaxation_settled": true, "thickest_mixed_layer_angstrom": 0.0, "contact_atoms": 94, "contact_atoms_over_3.6_angstrom_from_the_semiconductors": 70, "structure_from_the_learned_potential": {"lattice_angstrom": [[3.869, 7.738, 0.0], [-7.738, 3.869, 0.0], [0.133, -2.432, 41.797]], "species": ["Ga", "Ga", "Ga", "Ga", "Co", "Co", "Ga", "Ga", "Ga", "Ga", "Ga", "Co", "Ga", "Ga", "Co", "Ga", "Ga", "Ga", "Co", "Ga", "Co", "Co", "Ga", "Ga", "P", "P", "P", "P", "P", "Al", "Al", "Al", "Al", "Al", "P", "P", "P", "P", "P", "Al", "Al", "Al", "Al", "Al", "P", "P", "P", "P", "P", "Al", "Al", "Al", "Al", "Al", "P", "P", "P", "P", "P", "Al", "Al", "Al", "Al", "Al", "P", "P", "P", "P", "P", "Al", "Al", "Al", "Al", "Al", "P", "P", "P", "P", "P", "Al", "Al", "Al", "Al", "Al", "P", "P", "P", "P", "P", "Al", "Al", "Al", "Al", "Al", "P", "P", "P", "P", "P", "Al", "Al", "Al", "Al", "Al", "P", "P", "P", "P", "P", "Ga", "Ga", "Co", "Co", "Ga", "Ga", "Ga", "Ga", "Ga", "Co", "Ga", "Co", "Ga", "Ga", "Ga", "Ga", "Co", "Co", "Ga", "Ga", "Ga", "Ga", "Co", "Co", "Ga", "Ga", "Ga", "Ga", "Ga", "Ga", "Ga", "Ga", "Ga", "Ga", "Ga", "Ga", "Co", "Co", "Co", "Co", "Ga", "Ga", "Ga", "Ga", "Ga", "Ga", "Ga", "Ga", "Ga", "Ga", "Ga", "Ga", "Co", "Co", "Co", "Co", "Ga", "Ga", "Ga", "Ga", "Ga", "Ga", "Ga", "Ga", "Ga", "Ga", "Ga", "Ga", "Co", "Co"], "cartesian_positions_angstrom": [[-1.459, 9.987, -15.055], [-6.227, 5.032, -15.02], [0.464, 4.231, -14.964], [-0.43, 7.085, -14.878], [-3.978, 4.217, -15.028], [1.797, 6.188, -14.979], [-3.322, 7.902, -14.164], [-3.878, 10.694, -14.042], [-2.024, 4.886, -14.01], [-0.868, 2.042, -13.909], [-3.487, 2.612, -13.207], [-5.716, 3.645, -13.104], [-4.734, 5.799, -13.031], [1.604, 7.547, -12.983], [-0.01, 5.643, -12.966], [2.095, 4.709, -12.876], [-1.978, 9.248, -12.118], [-1.886, 6.67, -12.137], [-3.856, 7.673, -11.818], [-0.498, 3.772, -11.697], [-1.82, 1.806, -11.768], [-0.059, 7.922, -11.487], [-7.503, 3.898, -11.509], [-4.42, 3.924, -11.099], [-0.007, 5.96, -10.443], [-3.884, 9.49, -10.366], [-3.879, 6.047, -10.239], [-3.758, 1.86, -10.157], [-0.002, 1.984, -10.202], [1.928, 5.78, -8.995], [-1.91, 5.813, -8.935], [-1.966, 9.624, -8.882], [-5.781, 5.876, -8.842], [-1.872, 1.912, -8.776], [-5.81, 3.871, -7.563], [-1.918, 7.712, -7.514], [1.951, 7.668, -7.537], [-1.937, 3.904, -7.532], [1.907, 3.925, -7.514], [0.017, 7.732, -6.15], [-3.877, 3.873, -6.16], [-3.868, 7.741, -6.154], [0.007, -0.01, -6.155], [-0.017, 3.88, -6.139], [0.0, 9.673, -4.788], [-3.869, 5.804, -4.788], [-3.869, 9.673, -4.788], [0.0, 1.935, -4.788], [0.0, 5.804, -4.788], [1.935, 5.804, -3.42], [-1.935, 1.935, -3.42], [-1.935, 5.804, -3.42], [-1.935, 9.673, -3.42], [-5.804, 5.804, -3.42], [1.935, 7.738, -2.052], [-1.935, 3.869, -2.052], [-1.935, 7.738, -2.052], [-5.804, 3.869, -2.052], [1.935, 3.869, -2.052], [-3.869, 7.738, -0.684], [0.0, 0.0, -0.684], [0.0, 3.869, -0.684], [0.0, 7.738, -0.684], [-3.869, 3.869, -0.684], [-3.869, 9.673, 0.684], [0.0, 1.935, 0.684], [0.0, 5.804, 0.684], [-3.869, 1.935, 0.684], [-3.869, 5.804, 0.684], [-1.935, 5.804, 2.052], [-1.935, 9.673, 2.052], [-5.804, 5.804, 2.052], [1.935, 5.804, 2.052], [-1.935, 1.935, 2.052], [-1.935, 7.738, 3.42], [-5.804, 3.869, 3.42], [1.935, 3.869, 3.42], [1.935, 7.738, 3.42], [-1.935, 3.869, 3.42], [0.0, 3.869, 4.788], [0.0, 7.738, 4.788], [-3.869, 3.869, 4.788], [-3.869, 7.738, 4.788], [0.0, 0.0, 4.788], [-0.003, 5.794, 6.164], [-3.857, 1.946, 6.149], [-3.865, 5.801, 6.171], [-3.895, 9.677, 6.166], [0.01, 1.93, 6.164], [-1.937, 9.726, 7.486], [-1.926, 1.906, 7.525], [-5.797, 5.81, 7.54], [-1.928, 5.776, 7.539], [1.911, 5.798, 7.555], [-1.878, 7.792, 8.809], [-1.924, 3.811, 8.916], [-5.866, 3.887, 8.928], [-5.79, 7.727, 8.947], [1.891, 7.728, 8.938], [-3.763, 7.792, 10.18], [-3.92, 3.804, 10.239], [-0.053, 7.749, 10.302], [0.018, 3.835, 10.32], [3.801, 7.716, 10.314], [-3.403, 5.786, 11.34], [-0.143, 5.813, 11.672], [-3.694, 9.635, 11.672], [-0.373, 1.919, 11.781], [-0.269, 9.683, 11.811], [-2.267, 3.258, 12.688], [2.006, 5.376, 12.753], [3.7, 7.636, 12.923], [-1.924, 5.584, 13.034], [1.446, 8.098, 13.031], [-4.405, 6.425, 13.208], [-2.106, 10.424, 13.694], [0.773, 1.814, 13.952], [-1.336, 7.564, 14.09], [0.03, 9.544, 14.127], [-0.26, 4.566, 14.268], [-5.794, 7.652, 14.455], [-3.762, 8.428, 15.109], [3.095, 7.283, 15.16], [-2.864, 5.308, 15.152], [-1.828, 2.404, 15.221], [-1.753, 8.966, 16.106], [0.142, 3.116, 16.215], [-4.401, 3.229, 16.036], [0.46, 8.112, 16.088], [1.449, 5.167, 16.232], [-5.356, 6.201, 16.234], [2.091, 7.043, 17.368], [-3.72, 5.055, 17.358], [-2.419, 7.075, 17.308], [-0.457, 1.251, 17.387], [-3.388, 10.061, 17.368], [-1.487, 4.264, 17.366], [-0.86, 9.253, 18.294], [0.966, 3.432, 18.395], [0.06, 6.364, 18.307], [-5.718, 4.383, 18.337], [1.639, 8.416, 19.3], [-4.169, 6.53, 19.249], [-3.221, 3.675, 19.285], [2.585, 5.589, 19.26], [-1.935, 5.692, 19.303], [-3.858, 11.462, 19.325], [0.015, 9.545, 20.491], [-5.797, 7.614, 20.511], [-1.29, 7.552, 20.511], [0.643, 1.729, 20.537], [-2.227, 10.352, 20.52], [-0.303, 4.596, 20.547], [-3.787, 8.278, 21.479], [-1.85, 2.48, 21.468], [-2.843, 5.389, 21.462], [2.99, 7.294, 21.489], [0.47, 8.113, 22.42], [-5.357, 6.19, 22.435], [-4.35, 3.217, 22.42], [1.46, 5.142, 22.443], [-1.774, 8.953, 22.45], [0.149, 3.147, 22.464], [2.099, 7.011, 23.66], [-3.718, 5.085, 23.634], [-2.388, 7.074, 23.656], [-0.459, 1.264, 23.667], [-3.404, 10.04, 23.703], [-1.49, 4.253, 23.667], [-0.843, 9.255, 24.596], [1.002, 3.465, 24.654], [0.086, 6.325, 24.626], [-5.707, 4.41, 24.65], [1.662, 8.417, 25.602], [-4.204, 6.587, 25.473], [-3.225, 3.674, 25.591], [2.573, 5.638, 25.631], [-1.935, 5.662, 25.594], [-3.85, 11.502, 25.62]]}, "structure_relaxed_in_r2scan": {"lattice_angstrom": [[3.869, 7.738, 0.0], [-7.738, 3.869, 0.0], [0.126, -2.454, 41.824]], "species": ["Ga", "Ga", "Ga", "Ga", "Co", "Co", "Ga", "Ga", "Ga", "Ga", "Ga", "Co", "Ga", "Ga", "Co", "Ga", "Ga", "Ga", "Co", "Ga", "Co", "Co", "Ga", "Ga", "P", "P", "P", "P", "P", "Al", "Al", "Al", "Al", "Al", "P", "P", "P", "P", "P", "Al", "Al", "Al", "Al", "Al", "P", "P", "P", "P", "P", "Al", "Al", "Al", "Al", "Al", "P", "P", "P", "P", "P", "Al", "Al", "Al", "Al", "Al", "P", "P", "P", "P", "P", "Al", "Al", "Al", "Al", "Al", "P", "P", "P", "P", "P", "Al", "Al", "Al", "Al", "Al", "P", "P", "P", "P", "P", "Al", "Al", "Al", "Al", "Al", "P", "P", "P", "P", "P", "Al", "Al", "Al", "Al", "Al", "P", "P", "P", "P", "P", "Ga", "Ga", "Co", "Co", "Ga", "Ga", "Ga", "Ga", "Ga", "Co", "Ga", "Co", "Ga", "Ga", "Ga", "Ga", "Co", "Co", "Ga", "Ga", "Ga", "Ga", "Co", "Co", "Ga", "Ga", "Ga", "Ga", "Ga", "Ga", "Ga", "Ga", "Ga", "Ga", "Ga", "Ga", "Co", "Co", "Co", "Co", "Ga", "Ga", "Ga", "Ga", "Ga", "Ga", "Ga", "Ga", "Ga", "Ga", "Ga", "Ga", "Co", "Co", "Co", "Co", "Ga", "Ga", "Ga", "Ga", "Ga", "Ga", "Ga", "Ga", "Ga", "Ga", "Ga", "Ga", "Co", "Co"], "cartesian_positions_angstrom": [[-1.434, 9.981, -15.055], [-6.234, 5.02, -15.051], [0.46, 4.241, -14.968], [-0.422, 7.132, -14.856], [-3.989, 4.225, -15.049], [1.796, 6.181, -14.973], [-3.373, 7.951, -14.188], [-3.884, 10.69, -14.013], [-2.056, 4.891, -13.993], [-0.804, 2.036, -13.909], [-3.467, 2.595, -13.236], [-5.707, 3.662, -13.112], [-4.855, 5.868, -13.025], [1.576, 7.538, -12.966], [-0.065, 5.648, -12.958], [2.04, 4.666, -12.882], [-1.952, 9.26, -12.152], [-1.896, 6.723, -12.144], [-3.87, 7.694, -11.829], [-0.516, 3.779, -11.66], [-1.781, 1.82, -11.799], [-0.06, 7.898, -11.421], [-7.533, 3.895, -11.52], [-4.365, 3.923, -11.146], [0.017, 5.94, -10.448], [-3.875, 9.506, -10.367], [-3.866, 6.045, -10.271], [-3.783, 1.869, -10.153], [-0.008, 1.967, -10.193], [1.944, 5.772, -9.002], [-1.906, 5.809, -8.954], [-1.978, 9.616, -8.873], [-5.776, 5.874, -8.869], [-1.887, 1.905, -8.777], [-5.804, 3.876, -7.562], [-1.918, 7.7, -7.511], [1.948, 7.661, -7.533], [-1.931, 3.901, -7.529], [1.912, 3.913, -7.516], [0.016, 7.73, -6.155], [-3.876, 3.873, -6.167], [-3.87, 7.737, -6.161], [0.01, -0.008, -6.164], [-0.011, 3.878, -6.147], [0.0, 9.673, -4.788], [-3.869, 5.804, -4.788], [-3.869, 9.673, -4.788], [0.0, 1.935, -4.788], [0.0, 5.804, -4.788], [1.935, 5.804, -3.42], [-1.935, 1.935, -3.42], [-1.935, 5.804, -3.42], [-1.935, 9.673, -3.42], [-5.804, 5.804, -3.42], [1.935, 7.738, -2.052], [-1.935, 3.869, -2.052], [-1.935, 7.738, -2.052], [-5.804, 3.869, -2.052], [1.935, 3.869, -2.052], [-3.869, 7.738, -0.684], [0.0, 0.0, -0.684], [0.0, 3.869, -0.684], [0.0, 7.738, -0.684], [-3.869, 3.869, -0.684], [-3.869, 9.673, 0.684], [0.0, 1.935, 0.684], [0.0, 5.804, 0.684], [-3.869, 1.935, 0.684], [-3.869, 5.804, 0.684], [-1.935, 5.804, 2.052], [-1.935, 9.673, 2.052], [-5.804, 5.804, 2.052], [1.935, 5.804, 2.052], [-1.935, 1.935, 2.052], [-1.935, 7.738, 3.42], [-5.804, 3.869, 3.42], [1.935, 3.869, 3.42], [1.935, 7.738, 3.42], [-1.935, 3.869, 3.42], [0.0, 3.869, 4.788], [0.0, 7.738, 4.788], [-3.869, 3.869, 4.788], [-3.869, 7.738, 4.788], [0.0, 0.0, 4.788], [0.005, 5.796, 6.16], [-3.851, 1.946, 6.144], [-3.864, 5.802, 6.166], [-3.893, 9.678, 6.157], [0.014, 1.932, 6.159], [-1.933, 9.732, 7.481], [-1.919, 1.912, 7.529], [-5.793, 5.817, 7.545], [-1.924, 5.78, 7.538], [1.919, 5.803, 7.56], [-1.868, 7.798, 8.79], [-1.925, 3.82, 8.906], [-5.861, 3.889, 8.918], [-5.778, 7.738, 8.944], [1.906, 7.736, 8.939], [-3.743, 7.814, 10.178], [-3.915, 3.823, 10.242], [-0.049, 7.762, 10.296], [0.018, 3.835, 10.313], [3.814, 7.717, 10.331], [-3.436, 5.808, 11.333], [-0.136, 5.824, 11.658], [-3.672, 9.637, 11.674], [-0.36, 1.937, 11.769], [-0.268, 9.697, 11.798], [-2.252, 3.236, 12.663], [2.021, 5.333, 12.722], [3.685, 7.65, 12.909], [-1.915, 5.574, 13.018], [1.4, 8.002, 13.082], [-4.379, 6.401, 13.246], [-2.027, 10.599, 13.62], [0.828, 1.827, 13.885], [-1.385, 7.593, 14.025], [0.02, 9.54, 14.127], [-0.251, 4.537, 14.238], [-5.783, 7.657, 14.479], [-3.752, 8.44, 15.083], [3.108, 7.24, 15.149], [-2.847, 5.29, 15.13], [-1.808, 2.386, 15.188], [-1.754, 8.961, 16.106], [0.143, 3.112, 16.214], [-4.416, 3.232, 16.003], [0.445, 8.076, 16.053], [1.447, 5.147, 16.256], [-5.347, 6.242, 16.263], [2.068, 7.036, 17.372], [-3.73, 5.038, 17.347], [-2.439, 7.076, 17.294], [-0.472, 1.239, 17.371], [-3.398, 10.034, 17.374], [-1.493, 4.262, 17.352], [-0.845, 9.246, 18.285], [0.91, 3.412, 18.426], [0.048, 6.357, 18.322], [-5.731, 4.38, 18.33], [1.636, 8.429, 19.297], [-4.179, 6.566, 19.227], [-3.22, 3.66, 19.274], [2.595, 5.556, 19.244], [-1.958, 5.686, 19.305], [-3.873, 11.458, 19.327], [0.002, 9.539, 20.499], [-5.817, 7.603, 20.53], [-1.277, 7.525, 20.53], [0.653, 1.7, 20.569], [-2.229, 10.38, 20.535], [-0.317, 4.629, 20.583], [-3.797, 8.268, 21.491], [-1.86, 2.481, 21.478], [-2.878, 5.387, 21.462], [2.988, 7.285, 21.495], [0.466, 8.08, 22.406], [-5.374, 6.164, 22.452], [-4.376, 3.241, 22.411], [1.436, 5.157, 22.441], [-1.776, 8.954, 22.449], [0.14, 3.149, 22.48], [2.098, 7.005, 23.673], [-3.715, 5.085, 23.651], [-2.397, 7.095, 23.68], [-0.474, 1.27, 23.688], [-3.415, 9.996, 23.73], [-1.514, 4.208, 23.699], [-0.816, 9.257, 24.585], [0.961, 3.461, 24.69], [0.088, 6.3, 24.634], [-5.707, 4.413, 24.677], [1.654, 8.41, 25.618], [-4.191, 6.663, 25.442], [-3.237, 3.674, 25.623], [2.59, 5.604, 25.648], [-1.937, 5.653, 25.604], [-3.858, 11.492, 25.627]]}}], "notes_on_the_results": {"notes": ["in cells 1 and 2 the two interfaces together are rich in the semiconductor's anions, as the search could choose among a face's endings and add atoms; a real contact with fewer to draw on could have another barrier", "the search could add or remove atoms at the chemical potentials given, as if from a reservoir, and the interface energy includes what that gained; had the two crystals been their only source, with pure elements left over, the same cells would give 1.56 J/m², or less if those elements reacted in turn"]}, "run_times": ["structure search with the learned potential PET-MAD, 2 runs (172 to 179 atoms): 975 to 993 s each on 16 vCPUs (AMD EPYC).", "r²SCAN relaxation in our DFT code, 2 runs (172 to 179 atoms): 159 to 198 s each on 16 vCPUs (AMD EPYC).", "r²SCAN single point in our DFT code (172 atoms): 1,814 s on 16 vCPUs (AMD EPYC).", "r²SCAN single point in our DFT code (179 atoms): 296 s on 60 vCPUs (Intel Xeon)."]}